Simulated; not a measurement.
{"formula": "Fe3Si", "space_group": "I4/mmm", "property": "plasma frequency and Fermi velocity", "method": {"name": "r²SCAN", "program": "The DFT code and BoltzTraP2 26.3.1", "known_error": "In our tests on 28 metals, its plasma frequencies missed the measured ones by 13% in the median and were mostly too high, most of all in the magnets Fe and FeSn, at 1.7 and 2.6 times the measured."}, "notes": ["BoltzTraP2 interpolated the bands from 212 irreducible k-points. The sums over the Fermi surface are at 300 K, without spin–orbit coupling. The plasma frequency is Drude's, unscreened. All electrons are taken to have one mean free path λ, which isn't calculated. Correlations that make electrons heavier are left out.", "These are the figures of the magnetic order that is given, and can change much with that order.", "The remaining notes are on the crystal's structure and ground state.", "r²SCAN puts the magnetic metals Cr, Fe and Co too low in energy beside many of their compounds, so one that has been made can seem unstable, most of all where that element is among its competing phases.", "r²SCAN can give a metal moments that are too large, or that the real one lacks, and can choose the wrong order."], "values": {"plasma_frequency_eV": 3.86, "rms_fermi_velocity_1e5_m_per_s": 4.06, "resistivity_times_mean_free_path_1e-16_ohm_m2": 15.1, "lowest_plasma_frequency_eV": 3.19, "highest_plasma_frequency_eV": 4.16, "resistivity_times_mean_free_path_along_best_axis_1e-16_ohm_m2": 13.2, "resistivity_times_mean_free_path_along_worst_axis_1e-16_ohm_m2": 21.4, "spin_polarisation_of_current_percent": 53}, "structure": {"cell": {"a": 3.573, "c": 14.48}, "sites": [["Fe", "4c", 0, 0.5, 0], ["Fe", "4d", 0, 0.5, 0.25], ["Fe", "4e", 0, 0, 0.1215], ["Si", "4e", 0, 0, 0.3714]], "relaxed_in": "r²SCAN", "starting_structure": "a calculated one from the Alexandria database"}, "ground_state": {"method": "r²SCAN", "program": "dft", "energy_above_hull_meV_per_atom": 20, "magnetic_order": "ferromagnetic"}, "notes_on_the_results": {"notes": ["The plasma frequency is 4.16 eV in the ab plane and 3.19 along c, with a root mean square of 3.86.", "The resistivity times λ is 13.2 × 10⁻¹⁶ Ω m² in the ab plane and 21.4 along c, with a harmonic mean of 15.1.", "The mean plasma frequency is 3.38 eV for the majority spin and 1.88 eV for the minority spin, which add in squares. In these sums the two spins have 0.15 and 0.25 states per eV and atom, with root-mean-square velocities of 5.72 and 2.51 × 10⁵ m/s. With one relaxation time, the current's spin polarisation is 53%, in favour of the majority spin.", "The remaining notes are on the crystal's structure and ground state.", "The crystal lies 20 meV per atom above another structure of this formula, one from our own calculations in space group Pm-3n."]}, "run_times": {"this_property": ["r²SCAN single point with band energies, 3 runs (8 atoms, 972 k-points, spin-polarised): from 7 s (bands at 212 k-points) to 22 s (bands at 320 k-points) on 16 vCPUs, summing to 43 s.", "BoltzTraP2, band interpolation and Boltzmann transport, 2 runs (8 atoms, 10 bands): 9 s (212 irreducible k-points) and 11 s (87 irreducible k-points) on 4 vCPUs (AMD EPYC).", "Together these used 13 vCPU-minutes."]}}